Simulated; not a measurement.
{"formula": "WSe2", "space_group": "P6_3/mmc", "property": "point defect", "of": {"defect": "interstitial N"}, "method": {"name": "HSE06 supercell at one k-point, with the atoms relaxed from where r²SCAN+rVV10 left them after a search in PBEsol, and corrected for its size", "program": "VASP 6.6.1, with our DFT code for the band gap and the permittivities, and pydefect 0.10.1 for the correction", "known_error": "This sort of defect wasn't checked systematically, but donors' levels deeper than 0.1 eV were 0.3 eV from measured ones on average, and anion vacancies' 0.5 eV; those tests had no relaxation in the hybrid. This method failed a later check on impurities of many sorts, though it would have passed without the cases in Ge. It missed 11 of 52 measured levels, and we allowed at most a fifth. With each missed one put at a band edge, it was off by 17% of the gap on average, and a guess of mid-gap by 24%. That leaves out 54 more, which it hadn't settled or hadn't been run for. Of the 33 in hosts other than Ge it missed 2, and was off by 9%, against that guess's 24%."}, "notes": ["Charges from +1 to −3 were calculated, in a supercell of 54 atoms whose images lie 9.9 Å apart. There, at one mean-value k-point, away from Γ, VASP relaxed 19 defect structures with PBEsol, and then, with r²SCAN+rVV10, the best at each charge that the defect held. A relaxation stops, often at its first step in the second functional, once it is predicted to gain under 4 meV more in the first or 8 meV in the second, and that gain is counted. One that runs out of steps may have up to 50 meV left. The size correction (after Kumagai and Oba) uses a static permittivity of 6.4 to 14.6 by axis.", "Each charge's spin was chosen at a k-point that splits degenerate levels, and in PBEsol unless another came close there, so a higher one may be the true one. Only its likeliest places were calculated, so a lower one may have been missed. Only the nearest neighbours are listed, so longer bonds may be left out.", "The remaining notes are on the crystal's structure and ground state.", "The gap in r²SCAN+rVV10 is typically 20 to 30% too narrow, by our tests."], "caution": "Some of these results are doubtful; see the notes after them.", "values": {"host_band_gap_eV": 1.52, "stable_charges": [1, 0, -1], "transition_levels": [{"charges": "+1/0", "above_valence_band_eV": 0.15, "below_conduction_band_eV": 1.37}, {"charges": "0/-1", "above_valence_band_eV": 0.75, "below_conduction_band_eV": 0.77}], "capture_of_a_carrier": {"charge_before": 0, "captures": "electron", "zero_phonon_line_eV": 0.77, "relaxation_energy_eV": 0.1, "mean_phonon_energy_meV": 33, "huang_rhys_factor": null, "classical_barrier_to_nonradiative_capture_eV": 1.21, "emission_peak_if_radiative_eV": 0.68, "emission_width_at_300_K_eV": 0.18}}, "structure": {"cell": {"a": 3.3, "c": 13.149}, "sites": [["W", "2c", "1/3", "2/3", 0.25], ["Se", "4f", "1/3", "2/3", 0.6233]], "relaxed_in": "r²SCAN+rVV10", "starting_structure": "a measured one from the Crystallography Open Database"}, "ground_state": {"method": "r²SCAN+rVV10", "program": "our DFT code", "energy_above_hull_meV_per_atom": 0, "magnetic_order": "none"}, "notes_on_the_results": {"notes": ["VASP then relaxed the perfect cell and five of the defect's structures in HSE06, on the same lattice but without dispersion forces. The perfect cell's atoms moved by up to 0.02 Å, which gained 0.13 eV, and the defect's structures were given the same moves beforehand. The valence-band top is the perfect cell's highest level, moved by r²SCAN's step from its k-point to the true top. The gap of 1.52 eV is HSE06's by our DFT code on r²SCAN's structure, plus the 0.02 eV by which relaxing widened it at the cell's k-point. These values leave out spin–orbit coupling, which narrows the ground state's gap by 0.08 eV.", "With r²SCAN+rVV10, VASP also ran the states that are stable or nearly so in a larger supercell, of 114 atoms whose images lie 14.4 Å apart, but at a charge of +1, a carrier that was held in the first cell didn't stay localised there. So they all keep the first cell's energies, of which that state's is less sure than usual.", "As the Fermi level rises through the gap, the defect's charge goes from +1 to 0, then −1. (+1/0) lies 0.15 eV above the valence-band top and 1.37 eV below the conduction-band bottom. (0/−1) lies 0.75 eV above the valence-band top and 0.77 eV below the conduction-band bottom.", "Counting from the valence-band top, the study from r²SCAN+rVV10's energies, in HSE06's gap of 1.50 eV on r²SCAN's structure, has (+1/0) at 0.10 eV; (0/−1) at 0.65 eV.", "At a charge of −1, it has 1 Se at 1.86 Å and 3 W at 2.09 Å, and one Se atom has moved 1.0 Å away from it. At a charge of 0, with one unpaired electron and 52% of the atoms' spin on one Se, it has 1 Se at 1.84 Å and 3 W at 2.08 to 2.12 Å, and one Se atom has moved 1.0 Å away from it. At a charge of +1, it has 1 Se at 1.83 Å and 3 W at 2.05 to 2.11 Å, and one Se atom has moved 1.0 Å away from it.", "The defect's own relaxation in HSE06 gained 0.00 eV at +1, 0.00 eV at 0, 0.01 eV at −1, 0.07 eV at −2 and 0.51 eV at −3.", "At a charge of 0 the defect can capture an electron from the conduction-band bottom, which frees 0.77 eV. The atoms then move, by 2.7 amu^½ Å in mass-weighted distance, and give 0.10 eV to phonons, so the emission peaks at 0.68 eV. By the forces that set off that motion, the phonons' mean energy is 33 meV, and so the Huang–Rhys factor is 2.9. That makes the band 0.13 eV wide at half its height in the cold, and 0.18 eV at 300 K. The two states' parabolas cross 1.2 eV up, which is the classical barrier to capture without light. Any error in HSE06's gap passes into these energies. Stiff modes rule the phonons' mean energy, and far softer ones the atoms' motion, so that Huang–Rhys factor can't be trusted. In our one test, HSE06 put the emission of C in GaN 0.6 eV too low.", "The functionals r²SCAN+rVV10, HSE06 and DD-RSH-CAM agree that this defect can turn positive (a donor level) or negative (an acceptor level), and that it is stable at a charge of +1, 0 and −1. A level counts here however deep it is, and needn't dope the crystal. Of the levels that can be compared, (0/−1) differs most: r²SCAN+rVV10, HSE06 and DD-RSH-CAM put it 43%, 49% and 51% of the way up their gaps, and differ by 8% of the gap. These results aren't independent: each hybrid starts from r²SCAN+rVV10's structures and spins and tries no other charge, and r²SCAN+rVV10 takes HSE06's band edges.", "Across a series of dopants between the atoms in this crystal, r²SCAN+rVV10, HSE06 and DD-RSH-CAM mostly agree on the trend of the levels that all three give as values. Among 8 dopants, 18 pairs of those levels have the same charges and lie at least 5% of the gap apart in some functional, and all three put 17 of these pairs in the same order. That leaves out any level that one of them doesn't settle, on which they may agree less. On whether a dopant can turn positive, negative, both or neither anywhere in the gap, they agree for 10 of the 11 whose stable charges all three give."]}, "run_times": {"this_property": ["Our DFT code, r²SCAN single point, 2 runs (6 atoms): 4 s (363 k-points) and 6 s (98 k-points) on 4 vCPUs.", "Our DFT code, r²SCAN single point with band energies, 3 runs (6 atoms): from 4 s (98 k-points, bands at 27 k-points) to 15 s (243 k-points, bands at 4 k-points) on 4 vCPUs, summing to 28 s.", "Our DFT code, HSE06 single point with band energies (6 atoms, 128 k-points, bands at 3 k-points): 21 s on 16 vCPUs (AMD EPYC).", "Our DFT code, r²SCAN DFPT Γ-point phonons, permittivity and Born charges with their ground state (6 atoms, 128 k-points, further k-points of its own for the field's response): 44 s on 4 vCPUs (AMD EPYC 9R45).", "pydefect, finite-size charge corrections, 29 runs: 2 to 3 s each on 4 vCPUs (AMD EPYC), summing to 74 s.", "Its runs, timed or not, include those on the perfect crystal, and the semilocal search for the defect's structures."]}}